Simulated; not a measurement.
{"material": "amorphous Si₃₂Te₆₃Se₅", "family": "infrared chalcogenide glasses", "design": {"base": "Te", "second": "Se", "second_percent": 5, "third": "Si", "third_percent": 32, "fourth": null, "fourth_percent": 0}, "nominal_atomic_percent": {"Se": 5.0, "Si": 32.0, "Te": 63.0}, "method": "One cell of this glass, which learned potentials quenched from the melt and DFT then relaxed. One cell's values scatter about the glass's. The melts were cooled under a load, which was chosen to bring six trial glasses near their measured densities. So fast a quench leaves more disorder than a real glass has, and the composition may really crystallise or unmix. VASP then calculated the cells in r²SCAN+rVV10 at one k-point, without spin. A learned potential proposes how the ions follow a strain or a field, and directions in which it slides are pinned. That can leave one cell's modulus a fifth too high. The moduli are Voigt's averages, an upper bound. Neighbours are counted within 0.4 Å of the sum of their covalent radii but not across four-membered rings, and their means are over the atoms. The mean bond length averages each kind of bond's median. The formation energy is from the elements' crystals and molecules, with no correction. The electrons' responses are plain r²SCAN's. The spectrum is of independent electrons on a finer mesh, with the empty bands raised by HSE06's shift. Tauc's line is fitted where α is 100,000 to 400,000 per cm. The index is at 1550 nm, from that spectrum alone. The index leaves out the defects' absorption, below the Tauc gap or under 0.25 eV in r²SCAN. A nearly gapless cell's index can be a fifth from the others'.", "check_against_measurements": {"summary": "Against measurements on chalcogenide films and glasses, this method's mean error, and its root-mean-square error in a change, were: density 3% low and 4% (32 cases, and 1 with no value); Young's modulus 14% low and 20% (32 cases); index 7% high and 11% (18 cases); dielectric constant κ 4% high and 24% (8 cases, and 2 with no value); Tauc gap 22% low and 29% (27 cases). Over amorphous materials of all sorts, they were 1% high and 2% for 50 bond lengths, and 1% high and 13% for 53 coordination numbers. Between like materials the Tauc gap did no better than predicting no change. There were too few cases to judge dielectric constant κ. No formation energy or thermal conductivity was compared.", "properties": {"density": {"bar": "met", "least_change_taken_as_resolved": "10%"}, "Young's modulus": {"bar": "missed, with an error in a change of 20%, against a bar of 13% and 44% for predicting no change", "least_change_taken_as_resolved": "22%"}, "refractive index": {"bar": "missed, with an error in a change of 11%, against a bar of 3.5% and 22% for predicting no change", "least_change_taken_as_resolved": "13%"}, "mean bond length": {"bar": "missed, with an error in a change of 2.7% among films, against a bar of 2% and 22% for predicting no change", "least_change_taken_as_resolved": "4%"}, "mean coordination number": {"bar": "missed, with an error in a change of 13% (15% among films), against a bar of 10% and 69% for predicting no change", "least_change_taken_as_resolved": "17%"}}, "failed": {"Tauc gap, between like materials": "an error in a change of 29%, against a bar of 9% and 24% for predicting no change"}}, "atoms_in_the_cell": {"Se": 5, "Si": 32, "Te": 63}, "density_g_per_cm3": 4.291, "youngs_modulus_gpa": 16.054, "mean_coordination": 2.64, "mean_bond_length_angstrom": 2.529, "formation_energy_ev_per_atom": -0.013, "static_dielectric_constant": 9.739, "refractive_index": 2.796, "tauc_gap_ev": 1.246, "bulk_modulus_gpa": 10.528, "shear_modulus_gpa": 6.443, "electronic_dielectric_constant": 7.506, "hse06_gap_between_levels_at_gamma_ev": 1.577, "failures": [], "structure_from_the_learned_potential": {"cubic_cell_side_angstrom": 15.213, "positions_angstrom": {"Se": [[9.924, 0.555, 10.623], [8.736, 9.081, 9.01], [4.948, 12.408, 12.197], [6.966, 3.397, 1.398], [7.602, 10.478, 5.812]], "Si": [[2.124, 4.492, 11.774], [11.571, 9.045, 2.815], [0.044, 15.082, 4.934], [4.529, 13.758, 10.378], [7.444, 4.041, 5.853], [1.96, 2.94, 5.249], [10.758, 4.084, 7.738], [11.312, 7.133, 15.002], [4.681, 2.032, 11.625], [8.609, 4.682, 0.451], [6.916, 12.585, 5.183], [13.426, 12.115, 3.889], [8.729, 10.996, 7.748], [5.451, 12.591, 8.574], [8.244, 2.111, 2.81], [1.087, 14.789, 12.415], [0.939, 13.541, 1.594], [11.624, 1.527, 9.414], [14.085, 0.23, 11.89], [6.122, 12.463, 3.001], [3.914, 5.266, 4.816], [11.355, 11.925, 9.919], [2.168, 1.111, 13.945], [10.702, 13.746, 11.385], [7.014, 0.701, 4.202], [10.268, 5.933, 1.586], [15.13, 3.661, 4.318], [4.117, 5.661, 11.836], [4.37, 10.395, 11.253], [13.718, 4.374, 0.775], [2.018, 7.814, 9.89], [10.209, 9.93, 10.56]], "Te": [[8.952, 1.018, 14.324], [13.629, 13.228, 1.62], [2.387, 11.969, 0.295], [3.262, 8.723, 6.148], [6.078, 4.103, 12.01], [14.438, 4.985, 6.401], [13.855, 11.51, 10.127], [5.332, 14.845, 2.625], [5.03, 10.145, 8.832], [1.872, 3.69, 14.153], [12.165, 4.711, 2.698], [5.852, 8.846, 12.68], [12.476, 13.962, 13.149], [1.575, 0.741, 1.155], [9.848, 0.525, 1.633], [0.646, 4.698, 2.086], [6.257, 6.11, 4.943], [2.041, 14.02, 10.129], [2.477, 2.444, 10.406], [4.313, 6.789, 9.595], [4.203, 10.827, 3.046], [11.108, 11.718, 7.403], [9.127, 10.292, 12.815], [11.03, 11.298, 3.82], [13.812, 1.579, 3.715], [4.794, 13.44, 6.299], [11.685, 9.556, 0.344], [11.833, 5.886, 6.329], [9.637, 6.997, 13.055], [11.75, 3.966, 10.062], [5.989, 0.582, 10.068], [13.674, 2.625, 12.52], [11.924, 8.058, 10.758], [2.863, 4.514, 6.988], [11.023, 1.699, 6.987], [13.493, 9.784, 12.237], [0.434, 12.668, 13.65], [3.823, 7.234, 13.759], [13.765, 0.203, 9.399], [13.435, 13.666, 5.916], [13.276, 2.013, 15.191], [4.611, 0.66, 13.741], [6.147, 1.91, 6.258], [9.494, 7.662, 3.261], [8.772, 14.277, 5.036], [8.378, 4.871, 8.057], [1.703, 13.401, 3.975], [1.943, 9.827, 11.483], [9.466, 3.629, 4.378], [7.45, 6.716, 14.823], [9.825, 3.567, 13.746], [7.744, 11.452, 1.325], [1.534, 0.927, 6.671], [3.684, 3.172, 3.4], [5.468, 10.016, 0.594], [13.619, 7.988, 3.812], [1.013, 8.671, 7.71], [8.71, 13.079, 12.767], [2.557, 7.214, 3.914], [7.911, 13.07, 8.855], [15.182, 10.311, 4.127], [13.484, 6.111, 14.168], [0.398, 6.015, 10.722]]}}, "structure_relaxed_by_dft": {"cubic_cell_side_angstrom": 15.343, "positions_angstrom": {"Se": [[10.064, 0.445, 10.682], [8.903, 9.143, 8.969], [4.959, 12.459, 12.297], [7.092, 3.423, 1.521], [7.666, 10.6, 5.862]], "Si": [[2.119, 4.497, 11.823], [11.694, 9.14, 2.757], [0.016, 15.236, 4.931], [4.532, 13.811, 10.48], [7.503, 4.121, 5.967], [1.958, 2.985, 5.278], [10.87, 4.129, 7.839], [11.399, 7.144, 15.087], [4.674, 2.012, 11.66], [8.701, 4.683, 0.469], [6.954, 12.701, 5.236], [13.549, 12.255, 3.838], [8.785, 11.113, 7.8], [5.474, 12.63, 8.685], [8.393, 2.173, 2.955], [1.1, 14.927, 12.505], [0.98, 13.707, 1.582], [11.726, 1.494, 9.489], [14.21, 0.225, 11.995], [6.149, 12.628, 3.052], [3.96, 5.332, 4.888], [11.496, 11.989, 9.93], [2.141, 1.129, 14.034], [10.871, 13.774, 11.427], [7.129, 0.754, 4.327], [10.368, 5.974, 1.565], [15.256, 3.716, 4.334], [4.119, 5.657, 11.864], [4.389, 10.436, 11.364], [13.827, 4.366, 0.834], [1.981, 7.866, 9.982], [10.315, 10.01, 10.577]], "Te": [[9.047, 0.976, 14.713], [13.787, 13.441, 1.604], [2.496, 12.147, 0.306], [3.258, 8.815, 6.212], [6.085, 4.09, 11.969], [14.596, 5.058, 6.427], [13.99, 11.538, 10.106], [5.43, 15.046, 2.748], [5.107, 10.171, 8.944], [1.766, 3.7, 14.186], [12.281, 4.84, 2.749], [5.842, 8.879, 12.833], [12.62, 13.999, 13.21], [1.697, 0.754, 1.157], [10.156, 0.733, 1.836], [0.643, 4.758, 2.115], [6.299, 6.186, 5.078], [2.047, 14.146, 10.225], [2.468, 2.436, 10.455], [4.284, 6.854, 9.648], [4.218, 11.0, 3.068], [11.145, 11.9, 7.423], [9.131, 10.386, 12.793], [11.155, 11.421, 3.731], [13.948, 1.637, 3.706], [4.823, 13.491, 6.412], [11.797, 9.581, 0.27], [11.977, 5.936, 6.456], [9.718, 7.003, 13.15], [11.772, 3.921, 10.191], [6.023, 0.507, 10.191], [13.667, 2.588, 12.661], [12.04, 8.15, 10.93], [2.886, 4.542, 7.042], [11.11, 1.742, 7.06], [13.568, 9.96, 12.326], [0.517, 12.816, 13.775], [3.855, 7.198, 13.821], [13.931, 0.288, 9.492], [13.51, 13.814, 5.874], [13.442, 1.987, 0.021], [4.596, 0.732, 13.839], [6.235, 1.972, 6.378], [9.606, 7.757, 3.193], [8.806, 14.39, 5.196], [8.487, 4.962, 8.137], [1.7, 13.564, 3.996], [1.949, 9.867, 11.612], [9.542, 3.755, 4.516], [7.541, 6.71, 14.902], [9.883, 3.46, 13.925], [7.682, 11.553, 1.344], [1.469, 0.966, 6.69], [3.758, 3.241, 3.476], [5.408, 10.075, 0.633], [13.706, 8.131, 3.86], [1.022, 8.799, 7.812], [8.864, 13.155, 12.809], [2.598, 7.28, 4.002], [7.928, 13.119, 9.01], [15.312, 10.448, 3.98], [13.575, 6.066, 14.321], [0.381, 6.033, 10.803]]}}, "run_times": ["melt and quench on a learned NEP in LAMMPS, and an anneal on PET-MAD-S 1.6, 6 runs (100 atoms): 606 to 1,341 s each on 4 vCPUs (AMD EPYC, Intel Xeon).", "r²SCAN+rVV10 relaxation in VASP, 6 runs (100 atoms): 476 to 884 s each on 16 vCPUs (AMD EPYC, Intel Xeon).", "r²SCAN response to a field in VASP, 4 runs (100 atoms): 931 to 3,023 s each on 16 vCPUs (AMD EPYC, Intel Xeon).", "r²SCAN+rVV10 force constants in VASP, 4 runs (100 atoms): 528 to 917 s each on 16 vCPUs (Intel Xeon).", "r²SCAN+rVV10 elastic constants in VASP, 6 runs (100 atoms): 846 to 1,518 s each on 16 vCPUs (AMD EPYC, Intel Xeon).", "HSE06 levels in VASP, 4 runs (100 atoms): 139 to 203 s each on 16 vCPUs (AMD EPYC, Intel Xeon).", "r²SCAN optical spectrum in VASP, 4 runs (100 atoms): 429 to 609 s each on 16 vCPUs (AMD EPYC, Intel Xeon)."]}